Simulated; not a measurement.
{"property": "core-level binding energies and their shifts (XPS)", "surface": "AlN(0001), with three F for every four top Al atoms", "species": "AlMe3 (trimethylaluminium), adsorbed whole. Its Al is bonded to 1 F of the surface; 2 of its C are each bonded to 1 Al of the surface. Within the slab 6 Al–F bonds opened and 2 Al–F bonds formed.", "structure_from": "r²SCAN+rVV10 in our DFT code relaxed it, after a search with a learned potential. It's the lowest structure found in which the adsorbate stays whole, and its reactions, which may lead lower, weren't searched for. In that functional it lies at -3.49 eV from the clean slab and the free adsorbate.", "series": ["Core levels after adsorption of the methylaluminium chlorides on AlN(0001), with three F for every four top Al atoms, changing the number of Cl", "Core levels after adsorption of compounds of Al on AlN(0001), with three F for every four top Al atoms, changing the ligands", "Core levels after adsorption of the compounds MMe3 on AlN(0001), with three F for every four top Al atoms, changing the central atom M", "Core levels after adsorption of AlMe3 on F-ended (0001) faces of semiconductors, changing the compound", "Core levels after adsorption of AlMe3 on AlN(0001), changing how the surface is ended"], "slab": "The slab was cut from the bulk crystal, with 4 bilayers, and H on three in four of the back's N atoms, which fills its bands. The lowest 2 bilayers and those H are held. The top's arrangement is the lowest in DFT of several that annealing with the learned potential PET-MAD-S proposed. Here its cell has 48 N, 49 Al, 18 H, 9 F and 3 C in all, on 1.00 nm², which makes 1.00 of the added species per nm². The slab is undoped, so the field of the crystal's spontaneous polarisation isn't screened by carriers. Its lowest empty level lies at its back, which narrows its gap and can take an adsorbate's electron. In the pattern that was calculated for this cell, two F in three lean into uneven bridges.", "definition": "A binding energy is the energy that takes one electron out of that atom's core shell, with the other electrons relaxed and the nuclei held, as in the main line of an X-ray photoelectron spectrum (XPS). It counts from the clean face's vacuum level, with the substrate's own lines held where they are on the clean face, as spectra are aligned in practice. A measured spectrum counts from the sample's Fermi level, and so lies several eV lower, so it's the distances between the lines here, the substrate's included, that compare with one. A shift is this line less the other, so that a positive one is a higher binding energy. Its initial-state part is the change in the depth of the shell's Kohn–Sham level without a hole, and its final-state part is the rest, which is negative where the hole is better screened. Satellites, multiplets and vibrations are left out.", "method": "Plane-wave PAW DFT in VASP 6.6.1, in r²SCAN, HSE06 and PBEsol, all on that one structure, with a cutoff of 450 eV, real-space projectors, Gaussian smearing of 0.05 eV, the Γ point, and the Coulomb kernel cut off across the vacuum. The PAW files are N_GW, Al_GW, H, F and C. Each energy is the difference of two self-consistent total energies, with and without the hole (ΔSCF). The hole is spherical and has no spin, and the rest of the core is frozen. The runs have no spin. The electron leaves the slab. Our own classical correction turns the thin slab, with a hole in every cell, into a thick solid with one hole. It treats the hole as a charge in a layered dielectric (after Komsa and Pasquarello, Phys. Rev. Lett. 110, 095505, 2013), whose permittivity is the slab's own answer to a field in r²SCAN. With a hole the bands' fillings are held, with few or no empty bands, so VASP's warnings of too few bands and of their order are expected. The energy is minimised until a step gains under 3 meV, or for at most 16 steps (twice, if those still gain over 30), in PBEsol from the ground state's orbitals, and then in each other functional from the last one's. That aims at the state which grows out of the ground state, though where the hole pulls an empty level down, electrons can drift into it. Charges are Bader's, from critic2, and count the hole's own. They're only a rough guide to a shift, since a hole makes its atom's basin swell, and the border between two atoms of one element moves easily. So a species' gain of Bader electrons overstates what the hole draws from the slab, most of all where its atom is bonded to the surface. A bond here is a distance within about 0.4 Å of the sum of two covalent radii.", "scale": "The calculation gives only differences, so each functional is made to match one measured line of each element, which no shift depends on: Al 2p3/2 at 72.7 eV from the Fermi level in aluminium (as given by Preobrajenski et al., 2021), with HSE06 made to match r²SCAN on AlCl3 gas instead; C 1s at 290.84 eV in CH4 gas (as given by Wang and Chong, 2025); F 1s at 694.31 eV in HF gas (as given by Beach, 1985); N 1s at 405.52 eV in NH3 gas (as given by Jana and Herbert, 2023). ", "known_errors": "Our lab check was on OH, water and small molecules on oxides, half of them on TiO₂. r²SCAN missed 14 measured shifts between two lines of one element in one sample by 0.30 eV on average, or 11% of their mean size (HSE06 by 0.31 eV and PBEsol by 0.29 eV), and by 1.1 at most, and had the right sign in 14 of the 14 of 0.2 eV or more. It missed 4 distances between lines of unlike elements by 0.34 eV on average, or 0.16% (HSE06 by 0.26 eV and PBEsol by 0.53 eV), and by 0.5 at most. That met our own marks. It had no case like this one, with such a species on this sort of substrate, so these values' errors may be larger. The scale of Al is set in a metallic crystal, and carries over to other materials less well. On such scales r²SCAN's binding energies of gases were off from measurements by -0.1 to +0.1 eV for Sn, -1.2 to -0.3 eV for Ti, -1.1 to -0.3 eV for Cr, +0.3 to +0.4 eV for Fe and +0.2 to +0.9 eV for Co (at most 0.3%), and no other element was tested. A distance between such a line and another element's has that error too, and shifts between like compounds should be surer. On the molecules by which we chose the PAW files, r²SCAN's shifts differed on average from those of all-electron PySCF, whose whole core relaxes, by 0.15 eV for Al (6%; 6 molecules; 0.09 eV in the final-state part alone), 0.05 eV for C (1%; 10 molecules; 0.03 eV in the final-state part alone), 0.03 eV for F (3%; 8 molecules; 0.01 eV in the final-state part alone) and 0.04 eV for N (1%; 8 molecules; 0.02 eV in the final-state part alone). In tests on a few insulators and semiconductors, a line moved by 0.03 eV on average and 0.16 at most with the holes twice as far apart, at the same coverage (21 holes, in PBEsol); by 0.03 eV on average and 0.10 at most with a thicker slab (9 holes, in PBEsol); by 0.01 eV on average and 0.08 at most with a finer k-mesh (15 holes, in PBEsol); by 0.03 eV on average and 0.13 at most with a cutoff of 600 eV and exact projectors (9 holes, in r²SCAN). Between our thin slabs of one compound, the distance of the substrate's own lines from each other varies by up to about 0.4 eV (0.7 in SrTiO₃). No shift of a surface species from a free molecule was checked against measurements, and such a one also has the error of the face's vacuum level. The lines are for this coverage, and include the field of the species in the other cells. In three PBEsol tests outside metals, a quarter of the coverage moved a line by 0.14 to 0.37 eV, or 14 to 27% of the species' change to the vacuum level. A line also depends on its structure: bonds 0.02 Å shorter moved one molecule's Hf 4f by 0.22 eV.", "not_calculated": "The lines of 1 further sort of atom in or beside the species.", "substrate": {"about": "Its own lines are of a hole on one atom near the clean slab's middle, which is only 5 Å under its outermost atoms, moved by their initial-state shifts to the mean of that element's atoms there.", "doubt": "This polar slab has a field of its own, which tilted the inner levels by about 0.38 eV a bilayer in a PBEsol test of one ending. That lowers the top's lines against the substrate's own by roughly 0.55 eV, which isn't taken out, and can be most of a shift.", "binding_energy_eV": {"Al 2p3/2": {"r²SCAN": 80.04, "HSE06": 80.06, "PBEsol": 79.88}, "N 1s": {"r²SCAN": 403.33, "HSE06": 403.48, "PBEsol": 403.47}}, "standard_deviation_of_those_atoms'_levels_in_r²SCAN_eV": {"Al": 0.25, "N": 0.09}, "electronic_permittivity_in_the_slab's_middle_in_r²SCAN": 4.3, "change_of_the_vacuum_level_from_the_clean_face's_in_r²SCAN_eV": 0.28}, "lines": [{"line": "Al 2p3/2", "atom": "Al1", "which_is": "Al in AlMe3, bonded to 3 C, and to F of the surface", "atoms_like_it_with_itself": 1, "bond_lengths_ang": {"C": [1.92, 2.03, 2.03], "surface F": [1.79]}, "height_over_the_clean_face's_outermost_heavy_atom_ang": 0.9, "binding_energy_eV": {"r²SCAN": 80.8, "HSE06": 80.82, "PBEsol": 80.61}, "shifts": [{"from": "the substrate's own line", "eV": {"r²SCAN": 0.76, "HSE06": 0.77, "PBEsol": 0.73}, "initial-state_part_in_r²SCAN_eV": 0.2, "final-state_part_in_r²SCAN_eV": 0.56}, {"from": "free AlMe3's Al bonded to 3 C", "eV": {"r²SCAN": 1.46, "HSE06": 1.52, "PBEsol": 1.29}, "initial-state_part_in_r²SCAN_eV": 2.7, "final-state_part_in_r²SCAN_eV": -1.24}], "in_r²SCAN": {"bader_charge_without_and_with_the_hole_e": [2.37, 2.52], "species'_gain_of_bader_electrons_with_the_hole": 0.21, "correction_for_the_hole's_images_already_included_eV": 3.56}}, {"line": "C 1s", "atom": "C2", "which_is": "C in AlMe3, bonded to 3 H and Al, and to Al of the surface", "atoms_like_it_with_itself": 2, "bond_lengths_ang": {"H": [1.1, 1.1, 1.1], "Al": [2.03], "surface Al": [2.08]}, "height_over_the_clean_face's_outermost_heavy_atom_ang": 0.4, "binding_energy_eV": {"r²SCAN": 290.08, "HSE06": 290.15, "PBEsol": 290.15}, "shifts": [{"from": "free AlMe3's C bonded to 3 H and Al", "eV": {"r²SCAN": 0.62, "HSE06": 0.67, "PBEsol": 0.61}, "initial-state_part_in_r²SCAN_eV": 2.04, "final-state_part_in_r²SCAN_eV": -1.42}], "in_r²SCAN": {"bader_charge_without_and_with_the_hole_e": [-1.17, -1.6], "species'_gain_of_bader_electrons_with_the_hole": 0.18, "correction_for_the_hole's_images_already_included_eV": 3.43}}, {"line": "C 1s", "atom": "C3", "which_is": "C in AlMe3, bonded to 3 H and Al", "atoms_like_it_with_itself": 1, "bond_lengths_ang": {"H": [1.09, 1.09, 1.09], "Al": [1.92]}, "height_over_the_clean_face's_outermost_heavy_atom_ang": 2.7, "binding_energy_eV": {"r²SCAN": 289.19, "HSE06": 289.28, "PBEsol": 289.37}, "shifts": [{"from": "free AlMe3's C bonded to 3 H and Al", "eV": {"r²SCAN": -0.26, "HSE06": -0.2, "PBEsol": -0.18}, "initial-state_part_in_r²SCAN_eV": 0.57, "final-state_part_in_r²SCAN_eV": -0.83}], "in_r²SCAN": {"bader_charge_without_and_with_the_hole_e": [-0.76, -1.39], "species'_gain_of_bader_electrons_with_the_hole": 0.12, "correction_for_the_hole's_images_already_included_eV": 3.88}}, {"line": "Al 2p3/2", "atom": "Al4", "which_is": "surface Al bonded to 3 N, and to C of the species", "atoms_like_it_with_itself": 2, "bond_lengths_ang": {"N": [1.89, 1.89, 1.91], "species C": [2.08]}, "height_over_the_clean_face's_outermost_heavy_atom_ang": -1.7, "binding_energy_eV": {"r²SCAN": 79.9, "HSE06": 79.92, "PBEsol": 79.74}, "shifts": [{"from": "the substrate's own line", "eV": {"r²SCAN": -0.14, "HSE06": -0.14, "PBEsol": -0.14}, "initial-state_part_in_r²SCAN_eV": -0.22, "final-state_part_in_r²SCAN_eV": 0.08}], "in_r²SCAN": {"bader_charge_without_and_with_the_hole_e": [2.38, 2.58], "correction_for_the_hole's_images_already_included_eV": 3.14}}, {"line": "F 1s", "atom": "F5", "which_is": "surface F bonded to Al, and to Al of the species", "atoms_like_it_with_itself": 1, "bond_lengths_ang": {"Al": [1.76], "species Al": [1.79]}, "height_over_the_clean_face's_outermost_heavy_atom_ang": -0.1, "binding_energy_eV": {"r²SCAN": 693.34, "HSE06": 693.26, "PBEsol": 693.2}, "in_r²SCAN": {"bader_charge_without_and_with_the_hole_e": [-0.89, -0.07], "correction_for_the_hole's_images_already_included_eV": 3.34}}, {"line": "Al 2p3/2", "atom": "Al6", "which_is": "surface Al bonded to F and 3 N", "atoms_like_it_with_itself": 3, "bond_lengths_ang": {"F": [1.66], "N": [1.89, 1.9, 1.9]}, "height_over_the_clean_face's_outermost_heavy_atom_ang": -1.7, "binding_energy_eV": {"r²SCAN": 79.73, "HSE06": 79.75, "PBEsol": 79.57}, "shifts": [{"from": "the substrate's own line", "eV": {"r²SCAN": -0.31, "HSE06": -0.31, "PBEsol": -0.31}, "initial-state_part_in_r²SCAN_eV": -0.71, "final-state_part_in_r²SCAN_eV": 0.4}], "in_r²SCAN": {"bader_charge_without_and_with_the_hole_e": [2.43, 2.79], "range_of_the_like_atoms'_initial-state_shifts_from_this_one_eV": [-0.1, 0.08], "correction_for_the_hole's_images_already_included_eV": 3.09}}, {"line": "Al 2p3/2", "atom": "Al7", "which_is": "surface Al bonded to 3 N", "atoms_like_it_with_itself": 1, "bond_lengths_ang": {"N": [1.82, 1.82, 1.83]}, "height_over_the_clean_face's_outermost_heavy_atom_ang": -2.1, "binding_energy_eV": {"r²SCAN": 80.79, "HSE06": 80.87, "PBEsol": 80.61}, "shifts": [{"from": "the substrate's own line", "eV": {"r²SCAN": 0.75, "HSE06": 0.81, "PBEsol": 0.74}, "initial-state_part_in_r²SCAN_eV": 0.54, "final-state_part_in_r²SCAN_eV": 0.21}], "in_r²SCAN": {"bader_charge_without_and_with_the_hole_e": [2.38, 2.59], "correction_for_the_hole's_images_already_included_eV": 3.03}}], "agreement_of_the_functionals": {"shifts_whose_sign_they_agree_on": 7, "shifts_whose_sign_they_disagree_on": 0, "their_mean_span": "0.07 eV, or 12% of the shifts' mean size"}, "clean_face's_top_atoms'_binding_energies_in_r²SCAN_eV": ["F bonded to Al, 0.0 Å deep: 690.78", "Al bonded to 3 N and 2 F, 1.7 Å deep: 81.33", "F bonded to 2 Al, 0.5 Å deep: 692.13", "Al bonded to F and 3 N, 1.7 Å deep: 80.08", "Al bonded to F and 3 N, 1.8 Å deep: 80.69"], "structure": {"about": "In Å, with z along the outward normal. The atoms with lines are numbered, and the rest of the species and the slab's nearest atoms follow.", "cell_ang": [[10.752, 0.0, 0.0], [-5.376, 9.311, 0.0], [0.0, 0.0, 25.0]], "atoms": ["Al1 0.00 0.00 0.00", "C2 1.04 1.68 -0.48", "C3 -0.49 0.00 1.85", "Al4 0.98 1.55 -2.55", "F5 -1.51 -0.01 -0.96", "Al6 3.64 -0.01 -2.59", "Al7 6.34 -1.56 -2.91", "H -1.10 0.87 2.09", "H 0.37 0.01 2.52", "H -1.09 -0.89 2.10", "C 1.03 -1.69 -0.48", "H 0.26 -2.20 0.11", "H 1.78 -1.23 0.18", "H 1.64 -2.57 -0.72", "H 1.67 2.54 -0.73", "H 0.27 2.22 0.10", "H 1.78 1.22 0.19", "F 3.58 -0.03 -0.93", "Al -1.72 0.02 -2.70", "N 5.46 -3.12 -3.24", "N 5.43 -0.01 -3.24", "N 8.14 -1.55 -3.22", "N 0.09 3.09 -3.20", "N 2.76 1.54 -3.20", "N 2.75 -1.57 -3.21", "N 0.09 -0.01 -3.20", "F 3.63 3.11 -0.94", "Al 0.98 -1.57 -2.55", "F 3.72 -3.05 -0.94", "F 6.38 4.67 -0.93", "F 1.00 4.71 -0.94", "F -1.66 2.92 -0.93", "F -1.75 -2.88 -0.93", "N 6.35 -1.56 -5.69", "Al 3.68 3.10 -2.59", "Al 3.66 -3.12 -2.60", "Al 5.44 -3.14 -5.13", "Al 5.44 0.01 -5.13", "Al 8.17 -1.56 -5.12", "Al 0.99 4.65 -2.60", "Al 6.36 4.63 -2.59"]}, "run_times": ["the ground state of a slab in VASP, in PBEsol and then r²SCAN and then HSE06, with its answer to a field (127 atoms): 565 s on 16 vCPUs (AMD EPYC).", "a core hole of a slab in VASP, in PBEsol and then r²SCAN and then HSE06, 7 runs (127 atoms): 392 to 649 s each on 16 vCPUs (AMD EPYC, Intel Xeon)."]}